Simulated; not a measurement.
{"formula": "Mg2AuBi", "space_group": "P4/mmm", "property": "Bader charges", "method": {"name": "r²SCAN, with Bader's analysis of the density", "program": "our DFT code", "known_error": "In our tests on over 100 crystals, our DFT code's and VASP's mean charges of an element differed by 0.01 e in the median, and by about 0.3 e at most, in perchlorates, where our DFT code's match a calculation with all the electrons."}, "notes": ["A Bader charge is not an oxidation state: in a salt it's usually smaller, and in an alloy it also counts how the atoms share the space.", "Our own script averages the atoms' charges, and gives any maximum of the density on a bond between two like atoms of a non-metal or metalloid to those atoms.", "Electrons between the atoms, as in an electride, count as an atom's unless the density has a maximum there.", "The values leave out spin–orbit coupling."], "values": {"mean_charges_e": {"Mg": 1.56, "Au": -2.13, "Bi": -0.99}, "mean_basin_volumes_Å3": {"Mg": 7.0, "Au": 35.0, "Bi": 39.3}}, "structure": {"cell": {"a": 3.372, "c": 7.761}, "sites": [["Mg", "2g", 0, 0, 0.1963], ["Au", "1c", 0.5, 0.5, 0], ["Bi", "1d", 0.5, 0.5, 0.5]], "relaxed_in": "r²SCAN", "starting_structure": "a calculated one from the Alexandria database"}, "ground_state": {"method": "r²SCAN", "program": "our DFT code", "energy_above_hull_meV_per_atom": 97, "magnetic_order": "none"}, "run_times": {"this_property": ["Our DFT code, r²SCAN single point with Bader charges (4 atoms, 2,352 k-points): 19 s on 4 vCPUs (AMD EPYC)."]}}